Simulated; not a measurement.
{"formula": "LaSnBi", "space_group": "Cmcm", "property": "Mössbauer parameters", "of": {"nucleus": "119Sn"}, "method": {"name": "r²SCAN+rVV10", "program": "dft", "known_error": "In our tests its isomer shifts missed 27 measured ones by 0.12 mm/s on average, and its splittings were typically a quarter off, and too large for tin(II)."}, "notes": ["The parameters are for atoms at rest. Velocities are for the γ ray of 23.87 keV. The splitting has the sign of eQVzz, for the excited level's tabulated quadrupole moment Q of −132 mb (Stone, IAEA, INDC(NDS)-0833, 2021).", "The isomer shift is against CaSnO₃ or SnO₂, from the density at the nucleus by a straight line that is fitted to the measured shifts of 27 sites. How well it ranks similar crystals hasn't been tested.", "Spin–orbit coupling is left out, which can move the gradients at and beside Sn and Bi. In our tests it moved some heavy elements' by next to nothing, and Bi's in Bi₂Se₃ by over half."], "structure": {"cell": {"a": 4.646, "b": 17.955, "c": 4.469}, "sites": [["La", "4c", 0, 0.1041, 0.25], ["Sn", "4c", 0, 0.4478, 0.25], ["Bi", "4c", 0, 0.749, 0.25]], "relaxed_in": "r²SCAN+rVV10", "starting_structure": "a calculated one from the Alexandria database"}, "values": {"sites": {"Sn": {"isomer_shift_mm_per_s": 2.12, "quadrupole_splitting_mm_per_s": 1.37, "Vzz_1e21_V_per_m2": -16.2, "asymmetry": 0.38, "Vzz_axis": "along a"}}}, "ground_state": {"method": "r²SCAN+rVV10", "program": "dft", "energy_above_hull_meV_per_atom": 5, "magnetic_order": "none"}, "notes_on_the_results": {"notes": ["By Löwdin's projections, Sn's valence shell holds 1.43 s and 2.82 p electrons, of which the p orbital along the axis of Vzz holds 1.09 electrons, and the two across it 0.86 each on average. These counts move charge from anions to cations, so they compare only between sites with like neighbours, and to about 0.03 electron. In our tests such counts followed large changes of a gradient, but not always those of about 10%. In a few test crystals an s electron was worth about +3.6 mm/s of shift, and a p electron −0.4."]}, "run_times": {"this_property": ["r²SCAN+rVV10 single point with electric field gradients, 2 runs (6 atoms): 14 s (1,008 k-points) and 21 s (2,160 k-points) on 16 vCPUs (AMD EPYC).", "r²SCAN+rVV10 single point (6 atoms, 448 k-points): 28 s on 4 vCPUs (AMD EPYC).", "Together these used 11 vCPU-minutes."]}}